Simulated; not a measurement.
{"formula": "YNi3Zn9", "space_group": "C2/m", "property": "optical response and colour of a metal", "method": {"name": "r²SCAN", "program": "dft", "known_error": "In our tests on 21 metals, its reflectance near 633 nm missed the measured one by 4 percentage points in the median, but by 19 to 28 in copper, TiN and AuAl₂, and in an earlier test by 38 in VN."}, "notes": ["The spectrum is that of independent particles, without local fields or spin–orbit coupling. The free electrons' damping isn't calculated, but taken as 0.1 eV. The transitions between bands are smeared by 0.1 eV, and their lifetimes, which would smooth peaks and dips, are left out.", "A reflectance is a flat surface's at normal incidence, and the colour is that of its mirror reflection in daylight. They and ε are means over polarisations. The film is free-standing and has that mean ε, and the sunlight is AM1.5G. The sphere is far smaller than the wavelength, and a value for a range is a mean over photon energy.", "The lowest plasmon is taken as the first energy at which ε₁ rises through zero with an ε₂ under 2, or under 5 if that zero is sharp. The strongest peak of energy loss can lie far higher. Over 8 eV ε₁ often grazes zero, so the plasmon can be many eV wide, and another zero could have counted. Its energy hasn't been tested against measurement."], "structure": {"cell": {"a": 4.942, "b": 12.181, "c": 6.514, "beta": 111.42}, "sites": [["Y", "2a", 0, 0, 0], ["Ni", "2c", 0, 0, 0.5], ["Ni", "4e", 0.25, 0.25, 0], ["Zn", "2d", 0, 0.5, 0.5], ["Zn", "8j", 0.1108, 0.3869, 0.2179], ["Zn", "8j", 0.1537, 0.1765, 0.3397]], "relaxed_in": "r²SCAN", "starting_structure": "a calculated one from the Alexandria database"}, "values": {"unscreened_plasma_energy_of_free_electrons_eV": 4.3, "least_unscreened_plasma_energy_over_polarisations_eV": 4.0, "polarisation_of_plasmon_and_onset": "in the direction in which the crystal conducts best", "lowest_plasmon_eV": 13.14, "interband_onset_eV": null, "reflectance_percent": {"450 nm": 57, "550 nm": 58, "633 nm": 59, "650 nm": 59}, "permittivity_at_633_nm": {"ε1": -4.9, "ε2": 18}, "interband_ε2": {"0.5 eV": 151, "0.75 eV": 62, "1 eV": 35, "1.25 eV": 23, "1.5 eV": 20, "2 eV": 18, "3 eV": 13, "5 eV": 7.6}, "plasmonic_quality_−ε1/ε2_at_633_nm": 0.27, "colour_CIELAB": {"L*": 81, "a*": 0, "b*": 2, "C*": 2}, "sunlight_absorbed_by_an_opaque_piece_percent": 34, "daylight_through_a_10_nm_film_percent": 24, "width_of_hyperbolic_range_eV": 0.0, "absorption_of_a_small_sphere_in_water_um2_per_um3": {"400 to 700 nm": 17, "700 to 1350 nm": 4.8}, "mean_interband_ε2_from_800_to_2500_nm": 48}, "ground_state": {"method": "r²SCAN", "program": "dft", "energy_above_hull_meV_per_atom": 26, "magnetic_order": "none"}, "notes_on_the_results": {"notes": ["The free electrons' plasma energy is 4.30 eV (4.6 at 7° from c, 4.3 along b and 4.0 nearly perpendicular to the bc plane). The plasmon is given for light polarised in the direction in which the crystal conducts best. With the transitions between bands, the lowest plasmon lies at 13.14 eV, where that polarisation's ε₁ rises through zero and ε₂, with the free electrons' part, is 0.93.", "For light polarised in the direction in which the crystal conducts best, the ε₂ of the transitions between bands is already over 1 at 0.3 eV, the lowest energy that is looked at, so no onset is given. A clear window, in which it stays under 1 just above the plasmon, is looked for only where the plasmon lies under 5 eV.", "At 633 nm, by axis, ε is −8.2 + 18i at 11° from c, −7.0 + 16i along b and 0.70 + 21i at 11° from a. Depending on the polarisation, the reflectance runs from 54 to 62%, a contrast of 8 points.", "The absorption of a small sphere of it in water has no strong, clear peak between 0.5 and 5 eV, but rises to 70 μm² per μm³ by 5 eV. The sphere's plasmon needs ε₁ near −3.5 and a small ε₂.", "From 1.87 eV to 2.20 eV, ε₁ is negative for one polarisation and positive for another. But to count as hyperbolic it has to be larger in size than ε₂ in both, and no such range is 0.05 eV wide. Within that stretch it comes nearest at 2.08 eV, where ε is −7.9 + 17i at 10° from c and 1.5 + 22i at 11° from a."]}, "run_times": {"this_property": ["r²SCAN single point with independent-particle optics (13 atoms, 375 k-points, 165 bands, k·p interpolation between the k-points): 77 s on 16 vCPUs (AMD EPYC)."]}}